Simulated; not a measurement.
{"material": "amorphous In₅₈Ge₂₃Mg₁₉ oxide", "nominal_atomic_percent": {"Ge": 9.13, "In": 23.02, "Mg": 7.54, "O": 60.32}, "how_its_cells_were_made": "The learned potential PET-MAD-S 1.6 cooled 6 melts of about 99 atoms (starting temperature 3500 to 3800 K) at 77 to 84 K/ps, with its pressure corrected to DFT's, to 45% of their starting temperature, and then to 300 K in a few ps. VASP, in r²SCAN+rVV10 without spin, then relaxed each glass's atoms and volume at 0 K. Springs kept the hot anions from pairing. So fast a quench leaves more disorder than a real glass has, and the composition may really crystallise or unmix.", "cell": "Number 6 of 6. One cell's values scatter about the glass's.", "atoms_in_the_cell": {"Ge": 9, "In": 22, "Mg": 8, "O": 59}, "structure": {"method": "A learned potential's quench, last relaxed in r²SCAN+rVV10 by our DFT code.", "cubic_cell_side_angstrom": 10.785, "positions_angstrom": {"Ge": [[3.11, 4.64, 10.43], [6.44, 1.89, 10.06], [10.46, 0.23, 5.49], [1.01, 5.73, 8.69], [9.02, 4.33, 3.18], [3.84, 10.24, 0.35], [10.29, 9.23, 1.62], [4.39, 6.57, 6.03], [3.26, 2.33, 5.38]], "In": [[6.84, 6.11, 8.17], [5.87, 4.26, 4.67], [9.56, 0.75, 8.84], [4.91, 9.12, 8.47], [5.47, 7.08, 0.54], [9.52, 7.61, 9.92], [1.26, 9.36, 9.08], [1.22, 5.25, 5.45], [9.02, 2.75, 6.19], [9.07, 4.08, 9.29], [4.8, 8.68, 3.31], [8.86, 5.88, 5.77], [6.98, 9.06, 6.12], [2.63, 10.18, 6.03], [1.16, 1.68, 0.2], [0.77, 8.11, 4.14], [8.93, 1.76, 1.24], [0.4, 5.38, 1.48], [4.01, 1.99, 2.16], [6.28, 4.1, 1.27], [6.11, 1.7, 7.01], [7.69, 0.51, 4.11]], "Mg": [[7.1, 9.95, 0.79], [10.0, 8.39, 6.97], [8.07, 7.4, 2.22], [0.65, 2.36, 3.62], [3.43, 5.61, 2.86], [3.05, 1.63, 8.77], [2.32, 10.71, 3.16], [2.13, 7.92, 1.26]], "O": [[2.35, 3.22, 9.78], [5.64, 2.06, 0.88], [8.05, 2.02, 7.97], [2.39, 4.9, 1.24], [4.7, 6.31, 4.31], [5.04, 8.13, 6.52], [2.99, 9.63, 7.96], [6.18, 10.44, 7.43], [9.97, 4.16, 4.79], [4.74, 3.91, 2.87], [8.1, 7.51, 6.93], [10.78, 5.21, 10.09], [2.99, 1.33, 6.8], [8.71, 8.72, 0.7], [3.84, 7.31, 1.86], [8.27, 6.04, 9.61], [1.23, 0.63, 4.65], [7.78, 0.36, 2.15], [5.67, 5.47, 6.62], [1.22, 9.27, 2.39], [4.7, 3.14, 5.99], [6.35, 8.5, 1.93], [2.95, 9.03, 4.37], [3.8, 1.22, 4.14], [2.73, 9.0, 10.58], [0.55, 4.68, 7.41], [5.68, 7.4, 9.29], [0.27, 7.72, 0.64], [1.01, 0.63, 9.18], [3.25, 1.0, 10.66], [8.84, 10.11, 5.66], [1.92, 1.74, 2.15], [5.17, 1.95, 8.84], [10.41, 3.43, 2.24], [9.63, 8.61, 3.16], [7.3, 3.44, 10.26], [10.6, 6.93, 5.62], [7.7, 0.67, 10.29], [5.38, 9.9, 10.41], [10.43, 0.13, 1.01], [6.89, 5.98, 1.5], [1.51, 6.19, 3.44], [7.11, 2.28, 5.24], [9.83, 9.44, 8.73], [0.57, 9.47, 6.05], [7.66, 5.22, 4.23], [6.18, 9.85, 4.44], [8.38, 4.56, 7.29], [10.42, 1.33, 6.89], [2.74, 6.31, 6.43], [2.04, 3.42, 4.74], [9.65, 1.44, 4.33], [4.0, 10.4, 2.08], [9.99, 2.4, 10.28], [9.44, 5.88, 2.43], [4.8, 4.94, 10.68], [0.41, 7.4, 8.44], [7.84, 3.21, 2.48], [2.6, 5.98, 9.39]]}}, "density": {"method": "The volume that VASP's r²SCAN+rVV10 gave after the learned potential's quench.", "known_error": "It was 4% from the measured density (root mean square) in 45 oxide glasses and dense films.", "g_per_cm3": 5.72}, "thermal_conductivity": {"method": "Calculated by the harmonic theory of Allen and Feldman, in r²SCAN+rVV10 without spin, by our plane-wave PAW DFT code. That relaxed the cell's atoms again at its volume, to 0.003 eV/Å, and found its force constants by perturbation theory, at 500 eV and Γ. They were interpolated to 4×4×4 wavevectors, with the long-ranged forces of the Born charges. A mode's diffusivity sums its couplings to the others by the heat flux, and we gave that sum's delta function a Gaussian's standard deviation of 1.1 meV, which is four spacings of the lower half of the modes. The modes have Bose–Einstein statistics, and the structure is frozen at every temperature. Anharmonicity, the long free paths of sound waves, any electrons' heat and a film's interfaces are left out.", "known_error": "It usually reads low, and it failed its check on films. For about 55 bulk oxide glasses at room temperature, it gave a median 0.8 of the measured value, and 0.65 to 1.1 for eight in ten. About a quarter of those were measured as diffusivities, which we multiplied by our own heat capacities. For 19 oxide and nitride films the median was 0.8 too, but that range was 0.5 to 1.6, and it predicted the changes between one laboratory's films no better than assuming none. In–Zn and In–Ga–Zn oxides read 0.45 to 0.75, and no oxide of Hf or Zr could be checked. Other temperatures are nearly unchecked, and the cold values can be much lower still, as Si₃N₄'s was at 100 K.", "at_300_k_w_per_m_k": 0.744, "along_x_y_and_z_at_300_k_w_per_m_k": [0.739, 0.718, 0.775], "by_temperature_w_per_m_k": {"100 K": 0.414, "150 K": 0.548, "200 K": 0.639, "250 K": 0.701, "300 K": 0.744, "400 K": 0.796, "500 K": 0.824, "600 K": 0.841}}, "dielectric_response": {"method": "Perturbation theory in r²SCAN+rVV10 by our DFT code, on a shifted 2×2×2 mesh, with the ions' part from the harmonic modes at Γ. One soft mode can dominate that part in a cell.", "known_error": "These weren't themselves checked against measurements. In 356 oxide cells both constants were a median 2% above those of a method in VASP, whose static constant erred by about 25% against measured oxides. That one was 1.6 to 1.8 times too high for five of nine films with much La or Zr, and only 0.4 to 0.6 of the four highest measured constants, those of Nb₂O₅, SrTa₂O₆, LaLuO₃ and a bismuth borate.", "electronic_dielectric_constant": 3.86, "static_dielectric_constant": 15.0, "mean_born_charges_e": {"Ge": 3.34, "In": 3.22, "Mg": 2.11, "O": -2.0}}, "run_times": ["r²SCAN+rVV10 relaxation, perturbation theory with a field and Allen–Feldman sums in our DFT code (98 atoms): 553 s on 16 vCPUs (AMD EPYC)."]}